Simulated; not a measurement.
{"formula": "Ca2Pd3AuSn4", "space_group": "P-4m2", "property": "Mössbauer parameters", "of": {"nucleus": "119Sn"}, "method": {"name": "r²SCAN", "program": "dft", "known_error": "In our tests its isomer shifts missed 27 measured ones by 0.12 mm/s on average, and its splittings were typically a quarter off, and too large for tin(II)."}, "notes": ["The parameters are for atoms at rest. Velocities are for the γ ray of 23.87 keV. The splitting has the sign of eQVzz, for the excited level's tabulated quadrupole moment Q of −132 mb (Stone, IAEA, INDC(NDS)-0833, 2021). A site's number counts its element's sites in the structure's order.", "The isomer shift is against CaSnO₃ or SnO₂, from the density at the nucleus by a straight line that is fitted to the measured shifts of 27 sites. How well it ranks similar crystals hasn't been tested.", "Spin–orbit coupling is left out, which can move the gradients at and beside Au and Sn. In our tests it moved some heavy elements' by next to nothing, and Bi's in Bi₂Se₃ by over half."], "structure": {"cell": {"a": 4.559, "c": 10.927}, "sites": [["Ca", "2g", 0, 0.5, 0.2436], ["Pd", "1a", 0, 0, 0], ["Pd", "2g", 0, 0.5, 0.6299], ["Au", "1b", 0.5, 0.5, 0], ["Sn", "1c", 0.5, 0.5, 0.5], ["Sn", "1d", 0, 0, 0.5], ["Sn", "2g", 0, 0.5, 0.8676]], "relaxed_in": "r²SCAN", "starting_structure": "a calculated one from the Alexandria database"}, "values": {"sites": {"Sn1": {"isomer_shift_mm_per_s": 1.81, "quadrupole_splitting_mm_per_s": 0.86, "Vzz_1e21_V_per_m2": -10.4, "asymmetry": 0, "Vzz_axis": "along c"}, "Sn2": {"isomer_shift_mm_per_s": 1.81, "quadrupole_splitting_mm_per_s": 0.9, "Vzz_1e21_V_per_m2": -10.9, "asymmetry": 0, "Vzz_axis": "along c"}, "Sn3": {"isomer_shift_mm_per_s": 1.81, "quadrupole_splitting_mm_per_s": -0.14, "Vzz_1e21_V_per_m2": 1.72, "asymmetry": 0.14, "Vzz_axis": "at right angles to c"}}, "mean_isomer_shift_mm_per_s": 1.81}, "ground_state": {"method": "r²SCAN", "program": "dft", "energy_above_hull_meV_per_atom": 50, "magnetic_order": "none"}, "notes_on_the_results": {"notes": ["At Sn3, a coarser mesh of k-points changes the quadrupole splitting by 0.02 mm/s.", "By Löwdin's projections, Sn1's valence shell holds 1.41 s and 2.82 p electrons, of which the p orbital along the axis of Vzz holds 1.10 electrons, and the two across it 0.86 each on average; Sn2's valence shell holds 1.41 s and 2.83 p electrons, of which the p orbital along the axis of Vzz holds 1.10 electrons, and the two across it 0.86 each on average; Sn3's valence shell holds 1.47 s and 3.03 p electrons, of which the p orbital along the axis of Vzz holds 1.05 electrons, and the two across it 0.99 each on average. These counts move charge from anions to cations, so they compare only between sites with like neighbours, and to about 0.03 electron. In our tests such counts followed large changes of a gradient, but not always those of about 10%. In a few test crystals an s electron was worth about +3.6 mm/s of shift, and a p electron −0.4."]}, "run_times": {"this_property": ["r²SCAN single point with electric field gradients (10 atoms, 1,690 k-points): 34 s on 16 vCPUs (AMD EPYC).", "r²SCAN single point with electric field gradients (10 atoms, 784 k-points): 58 s on 4 vCPUs (AMD EPYC).", "r²SCAN single point (10 atoms, 384 k-points): 49 s on 4 vCPUs (AMD EPYC).", "Together these used 16 vCPU-minutes."]}}